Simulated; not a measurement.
{"formula": "La4SnSeS2", "space_group": "P2/m", "property": "Mössbauer parameters", "of": {"nucleus": "119Sn"}, "method": {"name": "r²SCAN+rVV10", "program": "dft", "known_error": "In our tests its isomer shifts missed 27 measured ones by 0.12 mm/s on average, and its splittings were typically a quarter off, and too large for tin(II)."}, "notes": ["The parameters are for atoms at rest. Velocities are for the γ ray of 23.87 keV. The splitting has the sign of eQVzz, for the excited level's tabulated quadrupole moment Q of −132 mb (Stone, IAEA, INDC(NDS)-0833, 2021).", "The isomer shift is against CaSnO₃ or SnO₂, from the density at the nucleus by a straight line that is fitted to the measured shifts of 27 sites. How well it ranks similar crystals hasn't been tested.", "Spin–orbit coupling is left out, which can move the gradients at and beside Sn. In our tests it moved some heavy elements' by next to nothing, and Bi's in Bi₂Se₃ by over half."], "structure": {"cell": {"a": 7.464, "b": 4.334, "c": 7.486, "beta": 109.63}, "sites": [["La", "2m", 0.2634, 0, 0.7515], ["La", "2n", 0.2667, 0.5, 0.2601], ["Sn", "1a", 0, 0, 0], ["Se", "1f", 0, 0.5, 0.5], ["S", "1e", 0.5, 0.5, 0], ["S", "1g", 0.5, 0, 0.5]], "relaxed_in": "r²SCAN+rVV10", "starting_structure": "a calculated one from the Alexandria database"}, "values": {"sites": {"Sn": {"isomer_shift_mm_per_s": 2.02, "quadrupole_splitting_mm_per_s": -0.08, "Vzz_1e21_V_per_m2": 0.97, "asymmetry": 0.49, "Vzz_axis": "along b"}}}, "ground_state": {"method": "r²SCAN+rVV10", "program": "dft", "energy_above_hull_meV_per_atom": 34, "magnetic_order": "none"}, "notes_on_the_results": {"notes": ["At Sn, a coarser mesh of k-points changes the quadrupole splitting by 0.01 mm/s.", "By Löwdin's projections, Sn's valence shell holds 1.36 s and 3.18 p electrons, of which the p orbital along the axis of Vzz holds 1.04 electrons, and the two across it 1.07 each on average. These counts move charge from anions to cations, so they compare only between sites with like neighbours, and to about 0.03 electron. In our tests an imbalance of under 0.2 electron followed the gradient poorly. In a few test crystals an s electron was worth about +3.6 mm/s of shift, and a p electron −0.4."]}, "run_times": {"this_property": ["r²SCAN+rVV10 single point with electric field gradients, 2 runs (8 atoms): 22 s (864 k-points) and 38 s (1,760 k-points) on 16 vCPUs (AMD EPYC).", "r²SCAN+rVV10 single point (8 atoms, 384 k-points): 17 s on 16 vCPUs (AMD EPYC).", "Together these used 21 vCPU-minutes."]}}